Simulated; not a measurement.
{"formula": "CsOs2O6", "space_group": "Fd-3m", "property": "relaxed structure and ground state", "method": {"name": "B3LYP", "program": "dft", "in_general": "The crystal is relaxed with density functional theory in a plane-wave PAW code, using B3LYP, a hybrid functional that was fitted to molecules, with a fifth of exact exchange, with spin. DFT starts from a learned potential's guess (PET-MAD or PET-OMat) where that lies near the starting structure, and from the starting structure too where the guess goes far. A few collinear magnetic orders are tried wherever a moment survives, and the relaxation keeps the starting symmetry unless such an order lowers it. All this is at 0 K, for perfectly ordered crystals, without zero-point energy, spin–orbit coupling, a Hubbard U or long-range dispersion forces. Here r²SCAN relaxes each crystal first and searches its magnetic orders. B3LYP then relaxes it again on a coarser k-mesh, and its energy is corrected to the usual mesh by the change that r²SCAN shows between the two. In HSE06, where we tested it, that leaves an error of about 2 meV per atom in an insulator, and up to 20 in a metal. Where both functionals give a crystal no moments and a gap of over 0.15 eV, and r²SCAN shows that the coarser mesh displaces its structure, that is corrected in the same way."}, "notes": ["B3LYP began from r²SCAN's result, and ran on a coarser k-mesh. Its energy is corrected to the usual mesh by the change that r²SCAN shows between the two, which in a metal leaves it uncertain by 5 to 20 meV per atom."], "caution": "Some of these results are doubtful; see the notes after them.", "values": {"volume_Å3_per_atom": 14.9, "density_g_per_cm3": 7.54, "formation_energy_eV_per_atom": -1.271, "band_gap_eV": 0.0, "magnetic_order": "antiferromagnetic", "net_spin_moment_μB_per_formula_unit": 0.0, "largest_atomic_spin_moment_μB": 0.91}, "structure": {"origin_choice": 2, "cell": {"a": 10.238}, "sites": [["Cs", "8a", 0.125, 0.125, 0.125], ["Os", "16d", 0.5, 0.5, 0.5], ["O", "48f", 0.4363, 0.125, 0.125]], "relaxed_in": "B3LYP", "starting_structure": "a calculated one from the Materials Project", "before_relaxation": {"space_group": "Fd-3m", "origin_choice": 2, "cell": {"a": 10.191}, "sites": [["Cs", "8a", 0.125, 0.125, 0.125], ["Os", "16d", 0.5, 0.5, 0.5], ["O", "48f", 0.436, 0.125, 0.125]]}}, "notes_on_the_results": {"notes": ["Relaxed CsOs₂O₆: space group Fd-3m, 18 atoms in the primitive cell, 14.90 Å³ per atom, 7.54 g/cm³", "Neighbours: Cs has 18 O (6 at 3.19 and 12 at 3.67 Å). Os has 6 O at 1.92 Å [OsO₆ octahedron]. O has 2 Os at 1.92 Å (140° apart) and 3 Cs (1 at 3.19 and 2 at 3.67 Å). The shortest Os–Os distance is 3.62 Å.", "Formation energy: −1.271 eV per atom, from bcc Cs (space group Im-3m), hcp Os (space group P6_3/mmc) and O₂ molecules.", "Magnetism: undecided, since B3LYP can't rank its best parallel and opposed orders. The results here are for the one that is antiferromagnetic, with no net moment. Spins are opposed in 2/3 of the Os–Os pairs at 3.62 Å. The spins form (210) layers 1.1 Å apart, two up and two down. The pairs that O bridges at over 140° are Os–O–Os at 3.62 Å (140°), 2/3 opposed. The moments within atomic spheres, whose radii are about 0.4 of each atom's shortest bond and so grow with it, are Os ±0.91; O ±0.06 and 0.00 μB. r²SCAN searched the magnetic orders from six collinear starts, and its best with opposed spins was then relaxed in B3LYP, as were parallel spins. In B3LYP it lies 39 meV per Os below them, give or take 225 on these k-meshes, which is too little to rank them. The order that can't be ranked against this one has a net moment. In r²SCAN itself, the best order with opposed spins lies 52 meV per Os below parallel spins.", "This state shifts atoms by up to 0.06 Å, which is averaged out in the structure above.", "r²SCAN had relaxed the crystal to 14.55 Å³ per atom.", "Band gap (B3LYP): none, so it is a metal."]}, "run_times": {"this_calculation": ["r²SCAN single point, 11 runs: from 13 s (18 atoms, 4×4×4 k-mesh, light settings) to 67 s (36 atoms, 16 k-points, spin-polarised) on 4 vCPUs (Intel Xeon), summing to 7.0 min.", "r²SCAN single point, 7 runs (36 atoms, spin-polarised): from 7 s (32 k-points, light settings) to 85 s (245 k-points) on 16 vCPUs (AMD EPYC), summing to 4.6 min.", "r²SCAN relaxation, 5 runs (spin-polarised): from 8 s (18 atoms, 6×6×6 k-mesh, 4 steps) to 33 s (36 atoms, 72 k-points, 7 steps) on 16 vCPUs, summing to 87 s.", "r²SCAN+U single point, 16 runs (18 atoms): from 6 s (4×4×4 k-mesh, light settings) to 43 s (4×4×4 k-mesh, spin-polarised) on 4 vCPUs (Intel Xeon), summing to 5.0 min.", "r²SCAN+U single point, 4 runs (spin-polarised): from 7 s to 26 s (both of those: 18 atoms, 7×7×7 k-mesh) on 16 vCPUs, summing to 51 s.", "r²SCAN+U search for the lowest filling of the orbitals, 2 runs (18 atoms, 2×2×2 k-mesh, spin-polarised, light settings): 17 s to 2.0 min each on 4 vCPUs (Intel Xeon).", "B3LYP single point, 5 runs (36 atoms, 16 k-points, spin-polarised): 5.7 to 31 min each on 32 vCPUs, summing to 59 min.", "B3LYP single point, 2 runs (18 atoms, 32 k-points): 39 to 66 s each on 16 vCPUs.", "PBEsol+U single point, 10 runs (36 atoms, 4 k-points, spin-polarised): 11 to 30 s each on 4 vCPUs (Intel Xeon), summing to 3.7 min.", "PBEsol+U search for the lowest filling of the orbitals, 2 runs (36 atoms, 4 k-points, spin-polarised, light settings): 2.3 to 8.8 min each on 4 vCPUs (Intel Xeon).", "B3LYP relaxation, 2 runs (36 atoms, 16 k-points, spin-polarised): 25 min (6 steps) and 34 min (5 steps) on 32 vCPUs (Intel Xeon).", "Together these used 67 vCPU-hours."]}}